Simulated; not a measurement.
{"formula": "CoNi4Pd3", "space_group": "I4/mmm", "property": "magnetocrystalline anisotropy and orbital moments", "method": {"name": "r²SCAN with spin–orbit coupling, in the projected form, by second variation, summed by tetrahedra, without the spins' canting", "program": "dft", "known_error": "On 20 ferromagnetic metals in our tests, given their measured structures and orders, it had the measured easy direction for 16 and the anisotropy constant within a factor of two for 10, but another order can reverse its sign. r²SCAN has no unique form for spins that can tilt. On 60 random magnets with small cells, in the DFT code but with smearing, older PAW data and coarser k-meshes, the spin–orbit part in its multicollinear form, which we trust less, differed from the projected form's by a median of 21%, and had the other sign for 6."}, "notes": ["Spin–orbit coupling is added to the collinear state by second variation. In r²SCAN the spin moments within atomic spheres are Co 2.20, Ni 0.92, Pd1 0.28, Pd2 0.29 μB. The magnetic atoms are taken to be those of Co and Ni.", "The anisotropy is for 0 K, and includes the dipolar energy. We haven't tested the orbital moments against measurements.", "An element's sites are numbered as they come in the structure.", "The remaining notes are on the crystal's structure and ground state.", "r²SCAN puts the magnetic metals Cr, Fe and Co too low in energy beside many of their compounds, so one that has been made can seem unstable, most of all where that element is among its competing phases.", "r²SCAN can give a metal moments that are too large, or that the real one lacks, and can choose the wrong order."], "caution": "Some of these results are doubtful; see the notes after them.", "values": {"anisotropy_constant_MJ_per_m3": -0.23, "anisotropy_energy_meV_per_magnetic_atom": -0.029, "easy_plane_at_right_angles_to": "c", "direction_is_clear_of_the_k_point_error": true, "field_that_turns_it_out_of_the_plane_T": 0.79, "spin_magnetisation_T": 0.74, "orbital_moments_μB": {"spins along c": {"Co": 0.081, "Ni": 0.069, "Pd1": 0.018, "Pd2": 0.03}, "spins along a": {"Co": 0.085, "Ni": 0.071, "Pd1": 0.023, "Pd2": 0.027}}}, "structure": {"cell": {"a": 3.745, "c": 14.138}, "sites": [["Co", "2a", 0, 0, 0], ["Ni", "8g", 0, 0.5, 0.1202], ["Pd", "2b", 0, 0, 0.5], ["Pd", "4e", 0, 0, 0.2508]], "relaxed_in": "r²SCAN", "starting_structure": "a calculated one from the Alexandria database"}, "ground_state": {"method": "r²SCAN", "program": "dft", "energy_above_hull_meV_per_atom": 52, "magnetic_order": "ferromagnetic"}, "notes_on_the_results": {"notes": ["The spins lie in the plane at right angles to c. Along c they cost 0.0287 meV per magnetic atom more, so K = −0.232 MJ/m³, to within about 0.112 from the k-points and how they are summed.", "In meV per magnetic atom, the energy along a less that along c is made of −0.0128 from spin–orbit coupling in second variation with smearing, −0.0139 from removing the smearing and −0.0020 from the dipolar fields between the atoms (without a sample's shape). Half the change in each element's spin–orbit energy is Co +0.0162, Ni −0.0900, Pd +0.0592. That splits what two elements cause together equally between them, and would add up to the first part if second order were exact. The shares leave out what removing the smearing adds, so they are at best a rough guide to which element causes the anisotropy.", "Orbital moments are means over a site's atoms, projected on orthogonalised (Löwdin) atomic orbitals, in second variation, and positive where parallel to the atom's spin.", "As a magnet it has no easy axis, and so no magnetic hardness.", "The elements' parts nearly cancel, so second variation may be far off a self-consistent result.", "The dipolar part is summed over the spin density of the run without spin–orbit coupling. It leaves out each atom's field on itself, taking an atom to be all the points that lie nearest to it. With touching spheres as the atoms, it would be −0.0019 meV per magnetic atom, in place of −0.0020.", "In its projected form, r²SCAN sees the spin density only along the direction that is being tested, so a tilt of the spins away from that direction has no exchange field. Symmetry lets the spins cant when they lie along some of these directions. The projected form leaves out the energy of that canting, which can exceed the whole anisotropy, and reverse its sign.", "The finest k-mesh has 4,096 points. The directions' energies are summed on it by tetrahedra, which have no smearing but converge more slowly with the k-mesh. The density, the spin and orbital moments and the elements' shares have a Gaussian smearing of 0.1 eV. The PAW data and the cutoff, of 561 eV, are the defaults of the DFT code."]}, "run_times": {"this_property": ["r²SCAN single point (8 atoms, 512 k-points, spin-polarised): 40 s on 4 vCPUs (Intel Xeon).", "NumPy and SciPy, dipolar sum over the spin density: 4 s on 4 vCPUs (Intel Xeon).", "r²SCAN single point with force-theorem magnetic anisotropy, continued from the converged state, 2 runs (8 atoms, 512 k-points, spin-polarised): 88 s and 5.4 min (4,096-point k-mesh for the non-self-consistent bands) on 4 vCPUs (Intel Xeon).", "Together these used 30 vCPU-minutes."]}}